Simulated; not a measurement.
{"formula": "Ce3Tl5", "space_group": "Cmcm", "property": "magnetic moments under pressure", "method": {"name": "r²SCAN, from cells of slightly less and more volume with the shape and atoms relaxed, at 0 K", "program": "dft", "known_error": "In our tests of r²SCAN on three strongly magnetic metals, the net moment's fall with pressure was within 12% of the measured one in two of them, but three times too small in YFe₂, and in 29 crystals whose d ln m/d ln V was 1 or more, another meta-GGA found no magnetic order in half, and typically differed by a factor of two in the rest."}, "notes": ["The values leave out spin–orbit coupling.", "The remaining notes are on the crystal's structure and ground state.", "r²SCAN leaves the 4f electron of trivalent Ce at the Fermi level, which can make an insulator a metal. A partly filled 4f shell has several states in r²SCAN, and a calculation can end in one that is up to 0.1 eV per atom above the lowest.", "r²SCAN can give a metal moments that are too large, or that the real one lacks, and can choose the wrong order."], "caution": "Some of these results are doubtful; see the notes after them.", "values": {"log_moment_slope_with_log_volume": null, "hydrostatic_bulk_modulus_GPa": null}, "structure": {"cell": {"a": 10.436, "b": 8.433, "c": 10.64}, "sites": [["Ce", "4c", 0, 0.1224, 0.25], ["Ce", "8e", 0.2957, 0, 0], ["Tl", "4c", 0, 0.5055, 0.25], ["Tl", "8f", 0, 0.1973, 0.5464], ["Tl", "8g", 0.2159, 0.7864, 0.25]], "relaxed_in": "r²SCAN", "starting_structure": "a calculated one from the Open Quantum Materials Database"}, "ground_state": {"method": "r²SCAN", "program": "dft", "energy_above_hull_meV_per_atom": 0, "magnetic_order": "antiferromagnetic", "kind_of_order_is_decided_in_this_method": false}, "notes_on_the_results": {"notes": ["Under pressure the cell's shape doesn't follow smoothly, so the numbers that follow may be far off, and don't count as results. With 2% less and more volume (steps of 0.02 in ln V), and the shape and atoms relaxed, in the same magnetic order, the pressure changes by +1.08 and −0.99 GPa, which is a bulk modulus of 51.8 GPa. Each 1% of volume changes a by 0.42%, b by 0.36% and c by 0.22%. The integral of the spin density's size, which is 0.46 μB per atom, changes by −2.01% when squeezed and by +0.75% when stretched, but some spins turn over, so no slope is given.", "Its elastic constants didn't settle whether the structure is mechanically stable, and these results are for it with its symmetry kept.", "The remaining notes are on the crystal's structure and ground state.", "The magnetic order is undecided, since the lowest states are too close to rank with confidence."]}, "run_times": {"this_property": ["r²SCAN relaxation in a fixed cell, with its SCF unconverged, 9 runs (16 atoms, 192 k-points, spin-polarised): 11 to 14 min each on 16 vCPUs (AMD EPYC), summing to 1.9 h.", "r²SCAN relaxation in a fixed cell, 9 runs (16 atoms, 192 k-points, spin-polarised): from 29 min (3 steps) to 61 min (5 steps) on 32 vCPUs (AMD EPYC), summing to 6.0 h.", "Together these used 224 vCPU-hours."]}}